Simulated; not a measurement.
{"formula": "Hf2Pt9Cu", "space_group": "P4/mmm", "property": "orbital make-up of the electronic states", "method": {"name": "r²SCAN, with Löwdin's projections of the states", "program": "our DFT code", "known_error": "In our tests on 61 crystals, our DFT code and VASP agreed within 0.05 eV on a centre and 1 point on a share nine times in ten, but another choice of orbitals often changes a share by 10 to 60% of itself, and typically moves a centre by 0.1 eV, or by 0.3 for an early metal's d and 0.7 for a metal's p."}, "notes": ["Our DFT code projects the states on free atoms' orbitals, made orthogonal by Löwdin's method, and our own script averages over energy, so counts and shares are approximate.", "A shell's centre is the mean energy of the middle 80% of its filled states, over all its element's atoms, and its marks are the means around their 10% and 90% points. Its count includes its share of the bonds, so a formally empty shell has one too.", "Energies are from the Fermi level, and states are counted down to −12 eV, or −17 for Hf 5d. A shell may have gaps between its marks, so its centre is a mean and needn't be a level. Weight in a distant band can pull a mark far out, and the centre too.", "Densities of states are of both spins, and are converged to about 5%, except beside narrow peaks and in dips. Those at the Fermi level are averaged over about 0.1 eV, so beside a steep edge they take in its tail.", "The rest of the states lies in shells that aren't named, such as most elements' outer s, or in no orbital, as between the atoms. Most metals' empty p shells aren't projected on, so their neighbours' counts and shares take in part of that weight.", "These states are calculated without spin–orbit coupling, which would split Hf 5d and Pt 5d."], "values": {"filled_shells": {"Hf 5d": {"electrons_per_atom": 2.9, "centre_eV": -3.88, "lower_mark_eV": -6.5, "upper_mark_eV": -1.0}, "Pt 5d": {"electrons_per_atom": 8.9, "centre_eV": -3.55, "lower_mark_eV": -5.9, "upper_mark_eV": -1.1}, "Cu 3d": {"electrons_per_atom": 9.8, "centre_eV": -1.98, "lower_mark_eV": -3.8, "upper_mark_eV": -0.8}}, "states_at_the_fermi_level_per_eV_per_atom": 0.73, "mean_states_per_eV_per_atom_in_ranges_from_the_fermi_level": {"−1.5 to 0 eV": 0.97, "−0.3 to 0 eV": 0.8, "0 to 0.3 eV": 0.58, "0 to 1.5 eV": 0.21}, "shares_at_the_fermi_level_percent": {"Pt 5d": 75, "Hf 5d": 7, "Cu 3d": 6, "the rest": 13}, "states_at_the_fermi_level_per_eV_per_atom_of_its_element": {"Hf 5d": 0.29, "Pt 5d": 0.73, "Cu 3d": 0.49}}, "structure": {"cell": {"a": 3.973, "c": 11.812}, "sites": [["Hf", "2g", 0, 0, 0.3249], ["Pt", "1c", 0.5, 0.5, 0], ["Pt", "2e", 0, 0.5, 0.5], ["Pt", "2h", 0.5, 0.5, 0.331], ["Pt", "4i", 0, 0.5, 0.1612], ["Cu", "1a", 0, 0, 0]], "relaxed_in": "r²SCAN", "starting_structure": "a calculated one from the Alexandria database"}, "ground_state": {"method": "r²SCAN", "program": "our DFT code", "energy_above_hull_meV_per_atom": 3, "magnetic_order": "none"}, "notes_on_the_results": {"notes": ["Within 1.5 eV of the Fermi level the density of states, per eV and atom and averaged over about 0.1 eV, is highest (1.39) at −1.15 eV. Within 1.5 eV of the Fermi level it is lowest (0.044) at +0.70 eV."]}, "run_times": {"this_property": ["Our DFT code, r²SCAN single point with density of states (12 atoms, 243 k-points, 1,734-point k-mesh for the density of states): 27 s on 16 vCPUs (AMD EPYC)."]}}